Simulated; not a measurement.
{"defect": "interstitial In", "place": "0.4 Å into the amorphous InGa₃Zn₂O₈ from interface 1, amorphous InGa₃Zn₂O₈ under amorphous HfO₂", "stack": "amorphous HfO₂ on amorphous InGa₃Zn₂O₈", "series": ["interstitial In in a stack of amorphous HfO₂ on amorphous InGa₃Zn₂O₈, by its depth at interface 1, amorphous InGa₃Zn₂O₈ under amorphous HfO₂"], "model": "The clean cell has 260 atoms and is 11.0 × 11.0 Å in the plane. It repeats 14 Å of amorphous InGa₃Zn₂O₈ and 12 Å of amorphous HfO₂, with no vacuum. The periodic stack has 14 Å of amorphous InGa₃Zn₂O₈ and 12 Å of amorphous HfO₂, with two abrupt interfaces and no hydrogen. Both glasses were melted and quenched together, with walls to keep their cations from mixing, on the learned potential NEP89, and then annealed on the learned potential PET-MAD, while a restraint kept the layers from polarising along the normal. This one was chosen from 8 that r²SCAN relaxed, by their energies, gaps, built-in fields and odd coordinations. It was quenched as InGaZnO₄, and Ga then replaced half of the In, evenly in depth and on the sites with fewer neighbours. r²SCAN aged it by keeping whichever of 601 local disturbances lowered it, and relaxed its atoms and its period at a fixed area. The glass rearranged on that replacement, with atoms moving by up to 2.3 Å, so a site may have other neighbours than in the InGaZnO₄ stack. It is one model of many possible local structures.", "method": "Plane-wave PAW DFT in our DFT code, with waves that fade out about a cutoff of 510 eV and end at 561, the one k-point (¼, ¼, ¼) and 0.01 eV of Gaussian smearing. The meta-GGA r²SCAN and the screened hybrid HSE06 each relaxed all the atoms, at a fixed lattice. The learned potential PET-MAD, which knows no charge, relaxed 76 starts near this site and proposed 26 forms. Rough neutral single points, and then the relaxed states' orbitals, suggested which charges could be stable with the Fermi level between about 0.0 and 4.5 eV on HSE06's scale below. No charge past ±4 was tried, nor past ±2 in a cell that differs from the clean one only by an O atom or an added H. r²SCAN relaxed the likeliest forms, and some that were built by rule, with the charge +3, +2, +1 or 0. In each charge that it held, it also relaxed any new form among the lowest two that another learned potential found from those forms and 32 or more distortions. That search had two rounds, whose starts and forms are counted together, repeats included. The second had more and other distortions, and handed up to twice as many forms to r²SCAN. HSE06 relaxed the lowest of them and further starts, with the charge +3, +2 or +1. Each charge's lowest state was then solved again, in every functional, with a free spin and a search for lower electronic states. A charge counts only if it stays at the defect. Its periodic images are removed by this study's own solution of Komsa and Pasquarello's model, with a Gaussian charge and a fitted dipole between layers of calculated permittivity, lined up at the far atoms. As a check, HSE06 relaxed each state again in a cell of twice the area, without that search. A layer's band edges are calculated apart, in the same functional on a k-mesh, and lined up by the potential at its inner atoms. They are the bulk material's, and lack a thin layer's confinement, though a monolayer's are those of the lone sheet. A crystal's have r²SCAN's shift from spin–orbit coupling, which nothing else has, and a glass's lie in the tails of its bands. No energy has vibrations or temperature.", "known_errors": "Against 10 measured levels of dangling bonds at Si and SiC under SiO₂, HSE06 was 0.58 eV off on average (28% of the gap). That failed our check, as it did no better between like cases than predicting no change. On Si its +1/0 levels were on average 0.31 eV too low (28%), and its 0/−1 levels 0.13 eV too high (12%). On SiC those of a C adatom over a second-layer C, which may not be the measured centre, were 2.01 eV too high (62%). Against 46 measured levels of main-group defects in bulk crystals, placed in the middle of such stacks' channels, HSE06 gave a value for 43, and was 0.13 eV off on average (7% of the gap). That missed our marks, but beat predicting no change between like cases. Against 24 measured levels of transition metals placed likewise, HSE06 was 0.18 eV off on average (13% of the gap). That passed our check. Against 9 measured levels in insulators, which are less surely assigned, HSE06 gave a value for 7, and was 0.54 eV off on average (8% of the insulator's calculated gap), mostly too low. That missed our marks, but beat predicting no change between like cases. Against 36 measured valence offsets at insulators, HSE06 was 0.73 eV off on average (36% of their size), mostly too low. That missed our marks, but beat predicting no change between like cases. HSE06's isotropic hyperfine couplings were a median of 22% from 9 measured ones. That missed our marks, but beat predicting no change between like cases. A 4×4 k-mesh moved r²SCAN's formation energies of seven defects by up to 0.03 eV (about 1%) in a stack on Si that is 12 Å wide, and a Si vacancy's by 0.18 eV (about 5%) in one of 11 Å. The search for forms had one round unless the method says two, and it can miss a lower one, above all in a glass. After one round, a harder search put some charge over 0.1 eV lower in r²SCAN in 18 of 70 random defects, by 0.55 eV on average (19% of those formation energies) and up to 1.3. After two, a third round did so in 8 of 50 others, by 0.47 eV on average (23% of those formation energies) and up to 1.0. A state with fewer than two unpaired electrons had our DFT code's light search for lower electronic states, and its standard one lowered none of 180 such states. In 139 defects, VASP's r²SCAN levels on the same structures differed by 0.02 eV on average (0.8% of the first layer's HSE06 gap).", "notes": ["A cell of twice the area moves HSE06's energy of charge +3 by -0.16 eV, so the values aren't converged to better than that.", "In a cell of twice the area, charge +2 didn't stay at the defect or gave no result, so it may be bound only by the small cell.", "A level within about 1 eV of an edge of amorphous InGa₃Zn₂O₈ may be that of a carrier which the glass traps by itself, beside the defect.", "In HSE06 the valence band of amorphous HfO₂ reaches into the gap of amorphous InGa₃Zn₂O₈, to 0.55 eV, so a level or a Fermi level under that lies in that band.", "At a level outside the gap of amorphous InGa₃Zn₂O₈, one of the two charges would in time give its carrier to those bands. It stays at the defect here, since this thin cell's gap is wider or its own atoms hold it."], "conventions": "Edges, levels and orbitals count from each functional's own valence edge of amorphous InGa₃Zn₂O₈, where that layer comes nearest to the defect. A formation energy has the Fermi level there, and exchanges atoms with tetragonal In. A solid element has its r²SCAN structure, a dense k-mesh, and no spin unless it's Cr, Mn, Fe, Co or Ni. A hybrid's energy for a metal is a doubtful zero, as the program often warned there of an unstable state, and its search lowered Co and Ni by 0.1 to 0.3 eV an atom. Atoms keep their numbers in the clean stack. The near atoms' places count from the defect's centre, with z across the layers. Each is at its periodic image nearest that, so a bond may cross the cell's edge. An IAO charge is an atom's charge in our DFT code's intrinsic atomic orbitals. A distortion includes any shift of whole layers against each other, which so small a cell can exaggerate.", "band_edges_eV": {"HSE06": {"amorphous InGa₃Zn₂O₈": {"valence": 0.0, "conduction": 2.86}, "amorphous HfO₂": {"valence": 0.55, "conduction": 6.1}}, "HISS": {"amorphous InGa₃Zn₂O₈": {"valence": 0.0, "conduction": 3.81}, "amorphous HfO₂": {"valence": 0.58, "conduction": 6.94}}, "TASK": {"amorphous InGa₃Zn₂O₈": {"valence": 0.0, "conduction": 2.71}, "amorphous HfO₂": {"valence": 0.41, "conduction": 5.73}}, "r²SCAN": {"amorphous InGa₃Zn₂O₈": {"valence": 0.0, "conduction": 1.71}, "amorphous HfO₂": {"valence": 0.44, "conduction": 4.88}}}, "lowest held charges as the Fermi level rises through the gap of amorphous InGa₃Zn₂O₈": {"HSE06": ["+3"], "HISS": ["+3"], "TASK": ["+3"], "r²SCAN": ["+3"]}, "charge_transition_levels": [{"charges": "+3/+2", "eV": {"HSE06": 4.01, "HISS": 4.72, "TASK": 3.64}, "against amorphous InGa₃Zn₂O₈": {"over the conduction edge": ["HSE06", "HISS", "TASK"]}, "in_HSE06": {"both_charges_can_be_the_lowest": false, "note": "The two charges differ in their bonds, so the distortion and any relaxation energy include that rebonding, which may have a barrier.", "from the edges of amorphous InGa₃Zn₂O₈, eV": {"over_valence": 4.01, "under_conduction": -1.14}, "from the edges of amorphous HfO₂, eV": {"over_valence": 3.46, "under_conduction": 2.1}, "at the fixed atoms of charge +2": {"vertical_level_eV": 2.6}}}, {"charges": "+3/+1", "eV": {"HSE06": 3.55, "HISS": 4.19, "TASK": 3.1, "r²SCAN": 2.69}, "against amorphous InGa₃Zn₂O₈": {"over the conduction edge": ["HSE06", "HISS", "TASK", "r²SCAN"]}, "in_HSE06": {"both_charges_can_be_the_lowest": true, "mass_weighted_distortion_angstrom_root_u": 24.1, "note": "The two charges differ in their bonds, so the distortion and any relaxation energy include that rebonding, which may have a barrier.", "from the edges of amorphous InGa₃Zn₂O₈, eV": {"over_valence": 3.55, "under_conduction": -0.69}, "from the edges of amorphous HfO₂, eV": {"over_valence": 3.01, "under_conduction": 2.55}, "eV in a cell of twice the area": 3.65}}, {"charges": "+2/+1", "eV": {"HSE06": 3.1, "HISS": 3.67, "TASK": 2.56}, "against amorphous InGa₃Zn₂O₈": {"over the conduction edge": ["HSE06"], "in the gap": ["HISS", "TASK"]}, "in_HSE06": {"both_charges_can_be_the_lowest": false, "note": "The two charges differ in their bonds, so the distortion and any relaxation energy include that rebonding, which may have a barrier.", "from the edges of amorphous InGa₃Zn₂O₈, eV": {"over_valence": 3.1, "under_conduction": -0.24}, "from the edges of amorphous HfO₂, eV": {"over_valence": 2.55, "under_conduction": 3.0}, "at the fixed atoms of charge +1": {"vertical_level_eV": 1.67, "relaxation_energy_eV": 1.43}}}], "U = E(q+1) + E(q−1) − 2E(q), in eV, by q": {"+2": {"HSE06": -0.9, "HISS": -1.05, "TASK": -1.08}}, "charge_states": [{"charge": "+3", "formation_energy_eV": {"HSE06": -9.26, "HISS": -11.16, "r²SCAN": -7.05}, "in_HSE06": {"net_spin_moment_mu_B": 0, "atoms": [{"atom": "In261", "bonds_angstrom": {"O85": 2.104, "O113": 2.124, "O117": 2.18, "O257": 2.186, "O227": 2.194}, "iao_charge": 1.16}, {"atom": "Zn57", "bonds_angstrom": {"O73": 1.909, "O237": 1.925, "O190": 2.088, "O193": 2.093}, "bond_angles_degrees": [78.0, 85.7, 91.5, 99.1, 110.5, 158.0], "iao_charge": 1.51, "iao_charge_in_the_clean_stack": 1.52}, {"atom": "O85", "bonds_angstrom": {"Ga21": 1.869, "Zn41": 2.002, "In261": 2.104}, "bond_angles_degrees": [94.7, 102.6, 111.0], "iao_charge": -0.93, "iao_charge_in_the_clean_stack": -1.11}, {"atom": "Zn60", "bonds_angstrom": {"O72": 1.945, "O82": 1.972, "O259": 1.984, "O213": 2.184}, "bond_angles_degrees": [78.7, 91.3, 103.0, 104.6, 109.9, 157.8], "iao_charge": 1.51, "iao_charge_in_the_clean_stack": 1.51}, {"atom": "O109", "bonds_angstrom": {"Hf171": 2.061, "Hf170": 2.107, "Hf147": 2.19}, "bond_angles_degrees": [100.9, 122.5, 125.8], "iao_charge": -0.83, "iao_charge_in_the_clean_stack": -0.94}, {"atom": "O64", "bonds_angstrom": {"Hf146": 2.069, "Hf173": 2.146, "Hf159": 2.204}, "bond_angles_degrees": [99.2, 102.3, 147.8], "iao_charge": -0.79, "iao_charge_in_the_clean_stack": -0.82}, {"atom": "Hf180", "bonds_angstrom": {"O199": 2.07, "O87": 2.081, "O139": 2.092, "O239": 2.115, "O246": 2.161, "O92": 2.171}, "iao_charge": 1.61, "iao_charge_in_the_clean_stack": 1.6}, {"atom": "O89", "bonds_angstrom": {"Hf172": 1.936, "Hf147": 1.977}, "bond_angles_degrees": [126.6], "iao_charge": -0.74, "iao_charge_in_the_clean_stack": -0.81}], "new_bonds_angstrom": {"Zn51–O95": 2.28, "Zn57–O190": 2.09, "Zn60–O213": 2.18, "O64–Hf173": 2.15, "O85–In261": 2.1, "O113–In261": 2.12, "O117–In261": 2.18, "Hf178–O242": 2.07, "O227–In261": 2.19, "O257–In261": 2.19}, "broken_bonds_angstrom": {"Zn57–O85": 2.67, "Zn60–O109": 2.61, "O64–Hf180": 2.98, "O89–Hf173": 3.11, "Hf172–O242": 3.31}, "largest_move_of_a_host_atom_angstrom": {"within 5 Å": 1.09, "beyond": 0.67}, "included_correction_for_periodic_images_eV": 0.36, "near_atoms_angstrom": {"In261": [0.08, -0.17, 0.11], "O85": [-0.14, 1.92, 0.16], "O227": [0.48, 0.54, -1.93], "O257": [-1.38, -1.75, -0.29], "O113": [1.72, -1.5, 0.36], "O117": [-0.33, -0.96, 2.1], "O191": [-2.48, 0.61, -1.28], "Zn41": [-2.11, 2.16, -0.07], "Ga21": [0.3, 2.67, -1.5], "Zn57": [1.93, 1.71, 1.83], "O237": [2.9, 1.38, 0.2], "Ga11": [-3.06, -0.95, -0.61], "Zn51": [-0.67, -2.66, -1.83], "Ga12": [1.95, -0.28, -2.66], "In26": [-1.36, 0.58, -3.07], "O193": [2.53, -0.21, 2.4], "O73": [0.42, 1.91, 2.98], "Hf146": [-1.46, 2.73, 3.17], "O213": [0.3, 4.51, -0.96], "Zn60": [2.27, 4.49, -0.02], "O72": [1.11, 4.69, 1.53], "O82": [3.39, 3.56, -1.35], "O190": [3.24, 2.12, 3.4], "O259": [3.07, -4.76, -0.5], "O239": [-0.31, 3.62, 4.81], "Hf170": [2.03, -5.14, 2.9], "Hf147": [4.59, -4.17, 1.04], "O64": [-2.9, 3.76, 4.25], "O109": [3.77, 5.05, 2.04], "O89": [-5.21, -3.4, 2.41], "Hf171": [4.88, 3.57, 2.94], "O139": [-1.57, -4.85, 4.5], "Hf159": [-4.02, 2.12, 5.21], "Hf173": [-2.95, -5.43, 3.12], "Hf172": [5.31, -2.9, 4.21], "O92": [-0.62, -3.87, 6.65], "Hf180": [-1.03, 5.05, 6.2], "O87": [0.89, 4.82, 6.95], "O199": [-1.36, 3.8, 7.82], "O246": [-2.9, -5.06, 6.81]}}, "change of HSE06's formation energy in a cell of twice the area, eV": -0.16, "higher_forms_without_the_electronic_search": {"r²SCAN": [{"eV_higher": 0.7, "net_spin_moment_mu_B": 0, "new_bonds_angstrom": {"Zn51–O104": 1.97, "O64–Hf173": 2.18, "O113–In261": 2.06, "O114–In261": 2.33, "O117–In261": 2.2, "Hf178–O242": 2.11, "O227–In261": 2.14, "O257–In261": 2.08}, "broken_bonds_angstrom": {"Ga2–O91": 2.67, "Ga21–O227": 2.78, "In23–O114": 2.98, "Zn51–O196": 3.69, "O89–Hf173": 3.05, "O117–Hf164": 3.34, "Hf172–O242": 3.21}}]}}, {"charge": "+2", "formation_energy_eV": {"HSE06": -5.25, "HISS": -6.44}, "in_HSE06": {"net_spin_moment_mu_B": 1, "atoms": [{"atom": "In261", "bonds_angstrom": {"O113": 2.206, "O257": 2.294, "O85": 2.323, "O117": 2.328, "O227": 2.424}, "iao_charge": 0.85}, {"atom": "Zn57", "bonds_angstrom": {"O73": 1.917, "O237": 1.974, "O85": 2.021, "O72": 2.137}, "bond_angles_degrees": [92.0, 94.6, 100.4, 101.1, 119.3, 136.5], "iao_charge": 1.51, "iao_charge_in_the_clean_stack": 1.52}, {"atom": "O193", "bonds_angstrom": {"Hf178": 2.049, "Hf144": 2.081, "Hf179": 2.115}, "bond_angles_degrees": [101.5, 105.2, 116.2], "iao_charge": -0.74, "iao_charge_in_the_clean_stack": -0.83}, {"atom": "O64", "bonds_angstrom": {"Hf146": 2.068, "Hf173": 2.12, "Hf159": 2.274}, "bond_angles_degrees": [98.1, 100.0, 150.1], "iao_charge": -0.79, "iao_charge_in_the_clean_stack": -0.82}, {"atom": "Hf180", "bonds_angstrom": {"O199": 2.069, "O87": 2.077, "O139": 2.089, "O239": 2.103, "O92": 2.18, "O246": 2.195}, "iao_charge": 1.61, "iao_charge_in_the_clean_stack": 1.6}, {"atom": "O89", "bonds_angstrom": {"Hf147": 2.082, "Hf172": 2.164, "Hf174": 2.264}, "bond_angles_degrees": [96.8, 127.9, 134.9], "iao_charge": -0.82, "iao_charge_in_the_clean_stack": -0.81}, {"atom": "Hf173", "bonds_angstrom": {"O139": 2.022, "O136": 2.023, "O229": 2.083, "O64": 2.12, "O210": 2.217, "O243": 2.308}, "iao_charge": 1.55, "iao_charge_in_the_clean_stack": 1.55}, {"atom": "O109", "bonds_angstrom": {"Zn60": 1.924, "Hf171": 1.963, "Hf170": 2.072}, "bond_angles_degrees": [96.8, 120.0, 142.0], "iao_charge": -0.92, "iao_charge_in_the_clean_stack": -0.94}], "new_bonds_angstrom": {"Zn57–O72": 2.14, "O64–Hf173": 2.12, "O85–In261": 2.32, "O89–Hf174": 2.26, "O113–In261": 2.21, "O117–In261": 2.33, "O227–In261": 2.42, "O257–In261": 2.29}, "broken_bonds_angstrom": {"Zn57–O193": 3.0, "O64–Hf180": 2.88, "O89–Hf173": 3.04, "O109–Hf147": 3.27}, "largest_move_of_a_host_atom_angstrom": {"within 5 Å": 1.02, "beyond": 0.55}, "hirshfeld_spins": {"In261": 0.34, "O85": 0.09, "O257": 0.06, "O117": 0.05}, "hyperfine_couplings_MHz": [{"atom": "In261", "isotope": "In-115", "isotropic": 9475.5, "principal_values": [9463.2, 9470.5, 9492.9]}, {"atom": "O85", "isotope": "O-17", "isotropic": -149.8, "principal_values": [-178.7, -135.6, -135.2]}, {"atom": "O257", "isotope": "O-17", "isotropic": -77.9, "principal_values": [-95.7, -69.1, -68.7]}, {"atom": "O227", "isotope": "O-17", "isotropic": -85.8, "principal_values": [-94.6, -81.6, -81.0]}], "localised_orbitals": [{"eV": 2.99, "spin": "up", "filling": 1.0, "share_on_the_near_atoms": 0.76, "largest_shares": {"In261": 0.32, "O85": 0.1, "O257": 0.06, "O117": 0.06}}], "included_correction_for_periodic_images_eV": 0.2, "near_atoms_angstrom": {"In261": [-0.1, -0.15, 0.27], "O227": [0.41, 0.73, -1.93], "O85": [-0.13, 2.17, 0.13], "O113": [1.65, -1.48, 0.46], "O257": [-1.48, -1.9, -0.26], "O117": [-0.54, -1.16, 2.32], "O191": [-2.55, 0.65, -1.33], "Zn41": [-2.12, 2.18, -0.08], "Zn57": [1.46, 2.42, 1.36], "Zn51": [-0.53, -2.62, -1.73], "Ga12": [1.85, -0.16, -2.62], "Ga21": [0.23, 2.83, -1.55], "Ga11": [-3.02, -0.96, -0.7], "O237": [2.9, 1.63, 0.27], "In26": [-1.37, 0.63, -3.08], "O193": [2.4, -0.2, 2.47], "O73": [0.44, 1.91, 2.9], "Hf144": [3.44, -0.3, 0.67], "Hf178": [1.38, -1.97, 2.61], "Hf174": [-2.38, -2.24, 2.02], "Hf146": [-1.44, 2.67, 3.19], "O210": [-1.88, -4.14, 1.63], "O72": [1.27, 4.55, 1.46], "O229": [-1.41, 4.44, 2.02], "Zn60": [2.86, 4.55, 0.19], "Hf179": [3.98, 0.08, 3.85], "O89": [-4.48, -3.08, 2.23], "O239": [-0.28, 3.5, 4.83], "O109": [3.68, 4.44, 1.93], "O64": [-2.85, 3.73, 4.26], "Hf147": [5.09, -3.8, 0.9], "Hf170": [2.39, -5.27, 2.9], "Hf171": [4.96, 3.37, 2.97], "O139": [-1.54, -4.88, 4.5], "Hf159": [-3.98, 2.01, 5.23], "Hf173": [-2.85, 5.5, 3.09], "O136": [-4.53, 4.77, 2.23], "Hf172": [5.27, -3.1, 3.99], "O243": [-4.08, -4.29, 4.62], "O92": [-0.65, -3.98, 6.67], "Hf180": [-1.05, 4.94, 6.16], "O87": [0.86, 4.74, 6.95], "O199": [-1.39, 3.74, 7.81], "O246": [-2.94, -5.13, 6.78]}}}, {"charge": "+1", "formation_energy_eV": {"HSE06": -2.15, "HISS": -2.77, "r²SCAN": -1.68}, "in_HSE06": {"net_spin_moment_mu_B": 0, "atoms": [{"atom": "In261", "bonds_angstrom": {"O85": 2.259, "O227": 2.374, "Zn51": 3.035}, "bond_angles_degrees": [69.1, 85.3, 149.1], "iao_charge": 0.43}, {"atom": "Zn57", "bonds_angstrom": {"O73": 1.914, "O237": 1.965, "O85": 2.026, "O72": 2.159}, "bond_angles_degrees": [91.0, 94.0, 99.2, 102.5, 121.1, 135.5], "iao_charge": 1.51, "iao_charge_in_the_clean_stack": 1.52}, {"atom": "O193", "bonds_angstrom": {"Hf178": 2.065, "Hf179": 2.101, "Hf144": 2.106}, "bond_angles_degrees": [99.9, 103.2, 116.3], "iao_charge": -0.75, "iao_charge_in_the_clean_stack": -0.83}, {"atom": "O64", "bonds_angstrom": {"Hf146": 2.073, "Hf173": 2.139, "Hf159": 2.239}, "bond_angles_degrees": [97.9, 100.1, 148.9], "iao_charge": -0.8, "iao_charge_in_the_clean_stack": -0.82}, {"atom": "Hf180", "bonds_angstrom": {"O199": 2.064, "O139": 2.065, "O87": 2.076, "O239": 2.104, "O92": 2.176, "O246": 2.213}, "iao_charge": 1.6, "iao_charge_in_the_clean_stack": 1.6}, {"atom": "O89", "bonds_angstrom": {"Hf147": 2.081, "Hf172": 2.14, "Hf174": 2.263}, "bond_angles_degrees": [97.7, 129.8, 131.9], "iao_charge": -0.82, "iao_charge_in_the_clean_stack": -0.81}, {"atom": "Hf173", "bonds_angstrom": {"O136": 2.02, "O139": 2.025, "O229": 2.11, "O210": 2.121, "O64": 2.139, "O243": 2.292}, "iao_charge": 1.54, "iao_charge_in_the_clean_stack": 1.55}, {"atom": "O109", "bonds_angstrom": {"Zn60": 1.922, "Hf171": 1.965, "Hf170": 2.073}, "bond_angles_degrees": [95.8, 120.7, 142.2], "iao_charge": -0.92, "iao_charge_in_the_clean_stack": -0.94}], "new_bonds_angstrom": {"Zn51–In261": 3.03, "Zn57–O72": 2.16, "O64–Hf173": 2.14, "O85–In261": 2.26, "O89–Hf174": 2.26, "O227–In261": 2.37}, "broken_bonds_angstrom": {"Zn57–O193": 2.98, "O64–Hf180": 2.85, "O89–Hf173": 3.04, "O109–Hf147": 3.3}, "largest_move_of_a_host_atom_angstrom": {"within 5 Å": 0.97, "beyond": 0.56}, "localised_orbitals": [{"eV": 2.1, "spin": "both", "filling": 1.0, "share_on_the_near_atoms": 0.87, "largest_shares": {"In261": 0.41, "O113": 0.07, "O227": 0.07, "O85": 0.07}}], "included_correction_for_periodic_images_eV": 0.05, "near_atoms_angstrom": {"In261": [0.0, 0.0, 0.0], "O85": [-0.1, 2.26, 0.07], "O227": [0.51, 0.93, -2.12], "O191": [-2.2, 0.52, -1.17], "O117": [-0.56, -1.27, 2.43], "O257": [-1.78, -2.37, -0.16], "O113": [2.15, -1.95, 0.68], "Zn51": [-0.46, -2.58, -1.52], "Zn41": [-2.08, 2.24, -0.05], "Zn57": [1.48, 2.38, 1.33], "Ga11": [-2.94, -1.04, -0.65], "Ga12": [1.9, -0.13, -2.63], "O237": [2.92, 1.54, 0.29], "Ga21": [0.23, 2.91, -1.62], "In26": [-1.35, 0.66, -3.1], "O193": [2.39, -0.21, 2.48], "O73": [0.45, 1.91, 2.87], "Hf178": [1.35, -1.99, 2.59], "Hf144": [3.5, -0.41, 0.7], "Hf174": [-2.37, -2.3, 2.01], "Hf146": [-1.42, 2.62, 3.21], "O72": [1.28, 4.53, 1.43], "O210": [-1.9, -4.24, 1.75], "O229": [-1.4, 4.37, 2.03], "Zn60": [2.87, 4.58, 0.21], "Hf179": [3.97, 0.03, 3.85], "O89": [-4.46, -3.11, 2.26], "O239": [-0.26, 3.46, 4.84], "O109": [3.69, 4.43, 1.94], "O64": [-2.84, 3.67, 4.3], "Hf147": [5.13, -3.79, 0.89], "Hf170": [2.38, -5.28, 2.9], "Hf171": [4.95, 3.33, 2.97], "Hf159": [-3.96, 1.97, 5.23], "O139": [-1.55, -4.93, 4.52], "Hf173": [-2.86, 5.45, 3.11], "O136": [-4.52, 4.72, 2.24], "Hf172": [5.27, -3.12, 3.99], "O243": [-4.08, -4.34, 4.62], "O92": [-0.65, -4.03, 6.68], "Hf180": [-1.05, 4.9, 6.15], "O87": [0.86, 4.71, 6.95], "O199": [-1.4, 3.72, 7.81], "O246": [-2.95, -5.16, 6.8]}}, "change of HSE06's formation energy in a cell of twice the area, eV": 0.03}], "charges_tried_and_not_held": {"r²SCAN": {"+2": "an electron lay in the stack's own empty states, wholly or in part", "0": "an electron lay in the stack's own empty states, wholly or in part"}}, "agreement_of_the_functionals": {"formation_energies_of_one_sign": "3 of 3"}, "run_times": ["r²SCAN relaxation in our DFT code (260 atoms): 227 s on 16 vCPUs (AMD EPYC).", "search of the defect's forms with the learned potential PET-MAD, 2 runs (261 atoms): 383 to 505 s each on 16 vCPUs (AMD EPYC).", "r²SCAN single point with a search for lower states in our DFT code (260 atoms): 201 s on 32 vCPUs (AMD EPYC).", "r²SCAN rough single points on the proposed forms in our DFT code, 4 runs (261 atoms): 62 to 247 s each on 16 vCPUs (AMD EPYC 9755, Intel Xeon 6975P-C).", "r²SCAN relaxation in our DFT code, 19 runs (260 to 261 atoms): 16 to 39 s each on one H100.", "relaxations with a learned potential, and not DFT, 4 runs (261 atoms): 9 to 20 s each on one shared H100.", "r²SCAN single point with a search for lower states in our DFT code, 2 runs (261 atoms): 18 to 25 s each on one H100.", "HSE06 relaxation in our DFT code (260 atoms): 405 s on 32 vCPUs (AMD EPYC).", "HSE06 single point with a search for lower states in our DFT code (260 atoms): 1,134 s on 32 vCPUs (AMD EPYC).", "HSE06 relaxation in our DFT code, 7 runs (261 to 521 atoms): 32 to 261 s each on one H100.", "HSE06 single point with a search for lower states in our DFT code, 5 runs (261 atoms): 56 to 70 s each on one H100.", "HISS single point with a search for lower states in our DFT code, 3 runs (261 atoms): 73 to 126 s each on one H100.", "HISS single point with a search for lower states in our DFT code (260 atoms): 1,857 s on 32 vCPUs (Intel Xeon).", "TASK single point with a search for lower states in our DFT code, 3 runs (261 atoms): 23 to 36 s each on one H100.", "TASK single point with a search for lower states in our DFT code (260 atoms): 219 s on 32 vCPUs (AMD EPYC).", "HSE06 relaxation in our DFT code (520 atoms): 54 s on one H200."]}